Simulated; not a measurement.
{"series": "W on Ga's site in GaAs, at each charge, as a scatterer of heat", "what_changes": "the charge", "about": "These values are gathered from the members' own records, and the series may have further members that aren't given here. A pair of members is compared in the methods that have both. The methods disagree on it if two put it in opposite orders, each by more than any stated margin, and it's otherwise too close to tell if one is within that margin. Signs are counted likewise. A percentage is null where the mean size is within the margin. Agreement between methods doesn't show that they're right.", "quantities": [{"quantity": "the thermal resistivity that 1e20 defects per cm³ add at 300 K, in m K/kW", "methods_and_checks": ["Each value is from VASP's force constants in that method, our T-matrix for one defect, and phono3py's Boltzmann equation, with our own sum over the three lowest branches. HSE06 and PBEsol take part of their force constants from r²SCAN, so the three aren't independent. Scattering by free carriers is left out, and for dopants that give them the measured added resistivity is typically four times r²SCAN's. For other impurities r²SCAN's is typically off by a factor of 1.6, either way. Both missed our pass mark of 1.5. Defects nearly always lower the conductivity, so the tally of signs says little here."], "members": [{"member": "a charge of +1", "r²SCAN": 14.2, "HSE06": 14.5, "PBEsol": 17.1}, {"member": "a charge of 0", "note": "It's rough in r²SCAN and HSE06, for a reason that its own record gives.", "r²SCAN": 15.1, "HSE06": 13.1}], "agreement": {"all methods": {"on_each_member's_sign": {"agree": 2, "disagree": 0}, "on_each_pair's_order": {"agree": 0, "disagree": 1}}, "HSE06 against r²SCAN": {"on_each_member's_sign": {"agree": 2, "disagree": 0}, "on_each_pair's_order": {"agree": 0, "disagree": 1}, "mean_difference": -0.85, "mean_absolute_difference_as_percent_of_the_mean_size": 7.8, "mean_absolute_difference_in_changes_between_members_as_percent_of_their_mean_size": 255.6}}}, {"quantity": "the fall in the conductivity, as a mean over directions, at 300 K with 1e20 defects per cm³, in per cent", "methods_and_checks": ["Each value is from VASP's force constants in that method, our T-matrix for one defect, and phono3py's Boltzmann equation, with our own sum over the three lowest branches. HSE06 and PBEsol take part of their force constants from r²SCAN, so the three aren't independent. Scattering by free carriers is left out, and for dopants that give them the measured added resistivity is typically four times r²SCAN's. For other impurities r²SCAN's is typically off by a factor of 1.6, either way. Both missed our pass mark of 1.5. Defects nearly always lower the conductivity, so the tally of signs says little here."], "members": [{"member": "a charge of +1", "r²SCAN": 37.9, "HSE06": 40.4, "PBEsol": 38.7}, {"member": "a charge of 0", "note": "It's rough in r²SCAN and HSE06, for a reason that its own record gives.", "r²SCAN": 39.4, "HSE06": 38.0}], "agreement": {"margin": 1.0, "all methods": {"on_each_member's_sign": {"agree": 2, "disagree": 0}, "on_each_pair's_order": {"agree": 0, "disagree": 1}}, "HSE06 against r²SCAN": {"on_each_member's_sign": {"agree": 2, "disagree": 0}, "on_each_pair's_order": {"agree": 0, "disagree": 1}, "mean_difference": 0.55, "mean_absolute_difference_as_percent_of_the_mean_size": 5.0, "mean_absolute_difference_in_changes_between_members_as_percent_of_their_mean_size": 260.0}}}, {"quantity": "the guest's mean stiffness against being moved alone, as a change in per cent from that of the atom that it replaces", "methods_and_checks": ["Each value is from VASP's force constants in that method, our T-matrix for one defect, and phono3py's Boltzmann equation, with our own sum over the three lowest branches. HSE06 and PBEsol take part of their force constants from r²SCAN, so the three aren't independent. Scattering by free carriers is left out, and for dopants that give them the measured added resistivity is typically four times r²SCAN's. For other impurities r²SCAN's is typically off by a factor of 1.6, either way. Both missed our pass mark of 1.5."], "members": [{"member": "a charge of +1", "r²SCAN": 79.0, "HSE06": 71.0, "PBEsol": 88.0}, {"member": "a charge of 0", "note": "It's rough in r²SCAN and HSE06, for a reason that its own record gives.", "r²SCAN": 92.0, "HSE06": 93.0}], "agreement": {"margin": 2.0, "all methods": {"on_each_member's_sign": {"agree": 2, "disagree": 0}, "on_each_pair's_order": {"agree": 1, "disagree": 0}}, "HSE06 against r²SCAN": {"on_each_member's_sign": {"agree": 2, "disagree": 0}, "on_each_pair's_order": {"agree": 1, "disagree": 0}, "mean_difference": -3.5, "mean_absolute_difference_as_percent_of_the_mean_size": 5.3, "mean_absolute_difference_in_changes_between_members_as_percent_of_their_mean_size": 69.2}}}]}